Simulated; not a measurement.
{"formula": "Ba4Ta2O9", "space_group": "P6_3/m", "property": "orbital make-up of the electronic states", "method": {"name": "r²SCAN, with Löwdin's projections of the states", "program": "our DFT code", "known_error": "In our tests on 61 crystals, our DFT code and VASP agreed within 0.05 eV on a centre and 1 point on a share nine times in ten, but another choice of orbitals often changes a share by 10 to 60% of itself, and typically moves a centre by 0.1 eV, or by 0.3 for an early metal's d and 0.7 for a metal's p."}, "notes": ["Our DFT code projects the states on free atoms' orbitals, made orthogonal by Löwdin's method, and our own script averages over energy, so counts and shares are approximate.", "A shell's centre is the mean energy of the middle 80% of its filled states, over all its element's atoms, and its marks are the means around their 10% and 90% points. Its count includes its share of the bonds, so a formally empty shell has one too.", "What a shell has below the lowest energy that is counted, as in the 2s bands of N, O and F, is left out, so its count can be short.", "Energies are from the valence-band top, and states are counted down to −12 eV, or −17 for Ba 5p. A shell may have gaps between its marks, so its centre is a mean and needn't be a level. Weight in a distant band can pull a mark far out, and the centre too.", "The shares of the highest filled and the lowest empty state are means over any states that are degenerate with them. Those within 0.3 eV can differ, since a flatter band nearby can outweigh that state.", "The rest of the states lies in shells that aren't named, such as most elements' outer s, or in no orbital, as between the atoms. Most metals' empty p shells aren't projected on, so their neighbours' counts and shares take in part of that weight.", "The empty d shell of Ba is projected on for the shares, and not for the counts.", "The d shell of Ba is wide enough to take in part of the neighbours' states, so its weight in the filled states can be too high.", "These states are calculated without spin–orbit coupling, which would split Ba 5p and Ta 5d.", "The remaining notes are on the crystal's structure and ground state.", "In a wide-gap oxide of Ti, V, Nb, Ta, Mo or W, the gap in r²SCAN is typically 0 to 15% below the measured edge of absorption, by our tests."], "values": {"filled_shells": {"Ba 5p": {"electrons_per_atom": 5.9, "centre_eV": -10.53, "lower_mark_eV": -10.9, "upper_mark_eV": -9.3}, "Ta 5d": {"electrons_per_atom": 2.4, "centre_eV": -2.95, "lower_mark_eV": -3.7, "upper_mark_eV": -2.1}, "O 2p": {"electrons_per_atom": 5.1, "centre_eV": -1.61, "lower_mark_eV": -3.4, "upper_mark_eV": -0.3}}, "shares_within_0.3_eV_of_the_valence_band_top_percent": {"O 2p": 93, "Ba 5d": 3, "the rest": 3}, "shares_within_0.3_eV_of_the_conduction_band_bottom_percent": {"Ba 5d": 41, "Ta 5d": 35, "O 2p": 11, "the rest": 14}, "shares_of_the_highest_filled_state_percent": {"O 2p": 94, "Ba 5d": 2, "the rest": 3}, "shares_of_the_lowest_empty_state_percent": {"Ba 5d": 49, "Ta 5d": 36, "O 2p": 6, "the rest": 10}}, "structure": {"cell": {"a": 6.095, "c": 16.528}, "sites": [["Ba", "2a", 0, 0, 0.25], ["Ba", "2b", 0, 0, 0], ["Ba", "4f", "1/3", "2/3", 0.1336], ["Ta", "4f", "1/3", "2/3", 0.6596], ["O", "6h", 0.4738, 0.046, 0.25], ["O", "12i", 0.1089, 0.3562, 0.6084]], "relaxed_in": "r²SCAN", "starting_structure": "a calculated one from the Materials Project"}, "ground_state": {"method": "r²SCAN", "program": "our DFT code", "energy_above_hull_meV_per_atom": 0, "magnetic_order": "none"}, "notes_on_the_results": {"notes": ["The highest energy at which Ba 5p holds most of the states is −9.93 eV, and the next band begins 6.25 eV above that.", "The remaining notes are on the crystal's structure and ground state.", "The crystal's relaxation began in space group P2_1/c with 60 atoms in the primitive cell, and ended within 0.03 Å of the higher symmetry of space group P6_3/m."]}, "run_times": {"this_property": ["Our DFT code, r²SCAN single point with density of states, 2 runs (30 atoms, 75 k-points, 484-point k-mesh for the density of states): 51 to 55 s each on 16 vCPUs (AMD EPYC).", "Of these, the runs added for the analysis of the shells (methods run: r²SCAN) used 14 vCPU-minutes.", "Of these, the runs added for the analysis of the band edges (methods run: r²SCAN) used 15 vCPU-minutes.", "A calculation may also rest on runs that weren't added for it."]}}